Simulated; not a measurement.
{"formula": "Cs2LiGaF6", "space_group": "P-3m1", "property": "refractive index and optical absorption", "method": {"name": "r²SCAN by independent particles, moved to HSE06's gap, without excitons, local fields, phonons or spin–orbit coupling", "program": "dft", "known_error": "In our tests on 54 crystals with direct gaps over 1.2 eV, it missed the refractive index measured below the gap by 3% on average, while Abbe numbers were about a quarter too high, and absorption near the edge was often only half the measured."}, "notes": ["The onsets rest on HSE06's gap, which is too narrow in such halides, and leave out excitons, which lower a real edge and so take back part of that error. In our tests on five, that gap lay from 1.5 eV under the measured edge of absorption to 0.3 above it.", "The remaining notes are on the crystal's structure and ground state.", "The gap of a halide in r²SCAN is typically 25 to 35% too narrow, by our tests."], "structure": {"cell": {"a": 6.231, "c": 5.047}, "sites": [["Cs", "2d", "1/3", "2/3", 0.2276], ["Li", "1a", 0, 0, 0], ["Ga", "1b", 0, 0, 0.5], ["F", "6i", 0.1388, 0.8612, 0.731]], "relaxed_in": "r²SCAN", "starting_structure": "a measured one from the Crystallography Open Database"}, "values": {"refractive_index_at_long_wavelengths": 1.48, "electronic_permittivity": 2.18, "refractive_index_at_589_nm": 1.48, "birefringence_at_long_wavelengths": 0.002, "birefringence_at_589_nm": 0.002, "abbe_number": 95, "onset_of_direct_absorption_at_1_per_μm_eV": 9.03, "onset_above_band_gap_eV": 0.22, "onset_of_direct_absorption_at_10_per_μm_eV": 9.58, "direct_absorption_at_589_nm_per_μm": 0, "efficiency_of_an_ideal_solar_cell_0.5_μm_thick_by_direct_absorption_percent": 0.0}, "ground_state": {"method": "r²SCAN", "program": "dft", "energy_above_hull_meV_per_atom": 0, "magnetic_order": "none"}, "notes_on_the_results": {"notes": ["Every transition is moved up by 1.34 eV, which makes the least direct gap 8.82 eV, as in HSE06. That is also its band gap, to within 0.02 eV.", "The transition across r²SCAN's least direct gap, at Γ, is forbidden or nearly so: its Kane energy 2|p|²/m is under 0.01 eV. The first transition at that point whose mean Kane energy is 1 eV or more lies 0.21 eV higher.", "Some polarisation reaches 1 per μm at 9.02 eV, and at 9.25 eV all of them do, a spread of 0.23 eV. By axis, it is first reached at 9.02 eV across c and 9.25 eV along c.", "Up to 16 eV, the mean ε₂, smoothed, has peaks of 1.4 at 10.7 eV, 1.8 at 12.8 eV and 5.2 at 15.6 eV."]}, "run_times": {"this_property": ["HSE06 single point with band energies (10 atoms, 36 k-points, bands at 2 k-points): 14 s on 16 vCPUs (AMD EPYC).", "r²SCAN single point with independent-particle optics, 2 runs (10 atoms, 150 k-points): 6 s (1 k-point for the optics, 26 empty bands) and 1.8 min (40 empty bands) on 4 vCPUs (AMD EPYC).", "Together these used 11 vCPU-minutes."]}}